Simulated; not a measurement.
{"formula": "BaNi2(PO4)2", "space_group": "R-3", "property": "surface energy and band edges", "of": {"face": "(0 1 -1 5)", "termination": "O, with O at 0.91 Å beneath it as cut"}, "method": {"name": "r²SCAN+U (U = 2.4 eV on Ni) on a slab, with HSE06 for the band edges that are marked so", "program": "dft", "known_error": "Magnets with a gap are untested, and on ten faces of other crystals ionisation energies were on average 0.8 eV too low in r²SCAN and 0.4 eV off in HSE06, and up to 1.7 and 1.1 too low. No slab in those tests had a U."}, "notes": ["The slab was started in the crystal's magnetic order, and no other was tried at the face.", "The band edges are the crystal's own, and leave out the face's states in the gap.", "The moments are sizes, for each element's outermost atoms, however deep those lie. Each is within a sphere whose radius is about 0.4 of its atom's shortest bond, so a change in that bond at the face changes the value by that alone.", "The cut isn't flat, but goes round some atoms.", "The cut breaks 12.0 Ni–O (2.06 to 2.07 Å) and 8.0 Ba–O (2.86 to 3.15 Å) bonds per nm², for the two new faces together.", "With a U, the d or f electrons at a face may have several states, and no other was sought.", "The slab is bare and stoichiometric. A learned potential (PET-OMat) chose its cut and starting positions, from which r²SCAN+U relaxed it, with its middle held. A reconstruction may have been missed.", "The remaining notes are on the crystal's structure and ground state.", "In our tests on oxides of divalent Mn or Ni, the gap in r²SCAN with a U was mostly too narrow, by up to 1.8 eV.", "r²SCAN+U can choose the wrong magnetic order, or give one to a crystal that really has none."], "values": {"surface_energy_J_per_m2": 0.86, "ionisation_energy_eV": 7.76, "electron_affinity_eV": 3.43, "ionisation_energy_hse06_eV": 8.49, "electron_affinity_hse06_eV": 2.89, "gap_at_face_eV": 2.59, "filled_surface_states_above_valence_top_eV": 0.64, "empty_surface_states_below_conduction_bottom_eV": 1.1, "tensile_surface_stress_averaged_over_directions_N_per_m": 0.8, "outer_atoms_move_out_from_slab_middle_A": {"O": 0.04}, "moment_within_spheres_of_topmost_atoms_μB": {"Ni": 1.63}, "their_moment_within_spheres_in_the_crystal_μB": {"Ni": 1.72}}, "structure": {"cell": {"a": 4.809, "c": 23.379}, "sites": [["Ba", "3a", 0, 0, 0], ["Ni", "6c", 0, 0, 0.1688], ["P", "6c", 0, 0, 0.4268], ["O", "6c", 0, 0, 0.362], ["O", "18f", 0.0088, 0.3111, 0.5517]], "relaxed_in": "r²SCAN+U (U = 2.4 eV on Ni)", "starting_structure": "a measured one from the Crystallography Open Database", "slab": {"atoms": 78, "thickness_A": 18.7, "surface_cell": {"a": 4.81, "b": 10.71, "gamma": 77.0}}}, "ground_state": {"method": "r²SCAN+U", "program": "dft", "energy_above_hull_meV_per_atom": 0, "magnetic_order": "antiferromagnetic"}, "run_times": {"this_property": ["The learned potential PET-OMat, first guess at the structure, which DFT may not use (13 atoms): 10 s on 4 vCPUs (AMD EPYC).", "The learned potential PET-OMat, screening and relaxations of candidate slabs, 4 runs: from 68 s (at most 96 atoms, 1 face) to 8.0 min (at most 96 atoms, 12 faces) on 16 vCPUs (AMD EPYC), summing to 14 min.", "r²SCAN+U relaxation in a fixed cell, 6 runs (8 k-points, spin-polarised, cell with vacuum): from 48 s (39 atoms, 5 steps) to 3.0 min (78 atoms, 7 steps) on 16 vCPUs (AMD EPYC), summing to 9.6 min.", "r²SCAN+U single point, 10 runs (spin-polarised): from 28 s (39 atoms, 6 k-points, cell with vacuum) to 2.5 min (52 atoms, 10 k-points, cell with vacuum) on 16 vCPUs, summing to 12 min.", "r²SCAN+U single point, 2 runs (13 atoms, spin-polarised): 36 s (80 k-points) and 53 s (105 k-points) on 4 vCPUs (AMD EPYC).", "r²SCAN+U single point with band energies, 3 runs (spin-polarised, cell with vacuum): from 3.4 min (65 atoms, 15 k-points, bands at 29 k-points) to 5.0 min (78 atoms, 15 k-points, bands at 29 k-points) on 16 vCPUs (AMD EPYC), summing to 13 min.", "r²SCAN+U single point with band energies, 2 runs (13 atoms, bands at 1 k-point, spin-polarised): 10 s (32 k-points) and 12 s (49 k-points) on 4 vCPUs (AMD EPYC).", "HSE06 single point with band energies (13 atoms, 32 k-points, bands at 2 k-points, spin-polarised): 37 s on 16 vCPUs (AMD EPYC).", "HSE06 single point, 3 runs (6 k-points, spin-polarised, cell with vacuum): from 20 min (39 atoms) to 60 min (52 atoms) on 16 vCPUs (AMD EPYC), summing to 2.2 h.", "Together these used 48 vCPU-hours.", "These runs were for 3 cuts of its faces together."]}}